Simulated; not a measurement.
{"material": "amorphous SiO₂/largely crystalline HfO₂ with an oxide layer of 75% Ga and 25% Sn", "family": "dipole layers between amorphous silica and largely crystalline hafnia", "design": {"dopant": "Ga", "codopant": "Sn", "share": 25}, "added_cations_1e14_per_cm2": {"Ga": 5.44, "Sn": 1.81}, "method": "Learned potentials made this structure. NEP89 quenched the two films, and PET-MAD relaxed them, and then, with every mass set to 25 u, melted the middle of the stack at 5000 K, held it at 3200 K for 4.5 ps, cooled it to 1400 K in 9 ps and then to 100 K, and relaxed it. r²SCAN at 500 eV (PAW, Γ point, dipole correction) then relaxed it for up to 12 steps, towards 0.12 eV/Å. Atoms tagged 0 stayed where the potentials put them, and those tagged 2 moved as one body. The undoped stacks' and crystalline oxides' values were calculated beforehand in the DFT code, with the same PAW files. A threshold shift is the vacuum step of a blank, which is the same stack with a layer of HfO₂, less this stack's.", "check_against_measurements": "This method missed its check: for six elements, differences between mean shifts were 0.32 V off, where 0.25 was allowed and predicting no change gives 0.44. That supports a large change's direction, and not its size. The other quantities are unchecked. No measured shift was compared for Ga. No measured shift was compared for Sn.", "limits": "There is no silicon channel, gate metal or fixed charge, and the layer was put at the interface by hand. The potentials have no explicit long-range electrostatics. PET-MAD's energies favour large dipoles more than r²SCAN's do, so it probably exaggerates differences between layers. The slab's free faces can set its gap. The melt's height is fixed by an assumed volume for each oxide, which the added thickness mostly repeats.", "note": "This is one small glass. Its step scatters from glass to glass by 0.6 to 1.2 V, depending on the layer, so only the mean of many is a prediction. A state's shares are as the DFT code divides it among the atoms, and another division would give other shares.", "zero_of_the_shifts": "The blank only adds HfO₂ to HfO₂, which should shift nothing, yet its vacuum step lies 0.26 ± 0.05 V from that of the stack with no layer, for an unknown cause. So the zero of these shifts is unsure by about that much, and those from the blank were mostly more negative than the measured ones.", "threshold_shift_of_all_cells_V": {"mean": 0.078, "standard_error": 0.067, "cells": 119, "mean_from_the_stack_with_no_layer": 0.344}, "r2SCAN": {"vacuum_step_hafnia_less_silica_eV": -0.81, "slab_gap_eV": 3.016, "highest_filled_state_shares": {"O": 0.93, "Si": 0.0, "Hf": 0.05, "Ga": 0.01, "Sn": 0.0}, "lowest_empty_state_shares": {"O": 0.55, "Si": 0.06, "Hf": 0.02, "Ga": 0.06, "Sn": 0.3}, "threshold_shift_V": -0.715, "largest_force_left_eV_per_angstrom": 0.105, "dopants": {"Ga": {"effective_coordination_number": 4.42, "oxygen_bond_angstrom": 1.894, "share_of_its_oxygens_on_Si": 0.23, "share_of_its_oxygens_on_Hf": 0.73}, "Sn": {"effective_coordination_number": 4.96, "oxygen_bond_angstrom": 2.035, "share_of_its_oxygens_on_Si": 0.2, "share_of_its_oxygens_on_Hf": 0.5}}, "Si_O_Si_bridges": 44, "oxygens_on_one_Si": 8, "O_O_bonds": 0}, "structure_from_the_learned_potentials": {"cell_angstrom": [10.5, 10.5, 28.0], "elements": "O Si Si O O O Si O O O O Si O Si Si O Si Si O O O Si Si O O O O O O O O O Si O O O Si Si O O O Si O O O O Si O Si O Si O O O O Si O O Si Si O O Si Si O O Si O Si O O O Hf O O Hf O O Hf O O O Hf Hf Hf O O Hf O O Hf O O Hf O O O Hf O O O O O O Hf Hf O O O O O O O O O O O Hf Hf O O O O O O Hf Hf O O Hf O O Hf Hf Hf O O O O Hf O Hf Hf Hf O O Ga O Ga O Ga O Ga Sn O Ga O Sn O O O O Ga O O", "tags": "110111100111101011111011101101111001010000000011000001100111110010010000122122112221122122111222111111122111211212221221112122122211222221111221111111111111111111111", "positions_angstrom": [[1.305, 2.535, 9.637], [2.123, 8.67, 9.099], [0.545, 3.571, 8.607], [0.058, 2.544, 12.216], [10.486, 4.646, 9.696], [8.054, 2.361, 11.731], [4.518, 2.759, 11.176], [4.433, 6.752, 5.02], [5.133, 9.379, 5.516], [8.958, 0.988, 13.817], [4.84, 5.443, 9.262], [9.61, 5.703, 10.549], [0.567, 3.323, 15.802], [8.955, 9.348, 6.657], [5.283, 8.992, 11.515], [5.259, 4.156, 5.076], [10.374, 7.6, 12.83], [8.122, 8.82, 11.713], [9.466, 8.991, 12.69], [4.54, 1.744, 9.826], [8.561, 4.835, 11.453], [8.358, 6.497, 7.91], [3.211, 0.497, 12.659], [5.908, 3.629, 11.359], [3.572, 4.103, 11.423], [4.256, 7.725, 7.457], [8.878, 6.607, 9.42], [0.018, 6.666, 11.491], [6.817, 6.023, 7.834], [5.006, 7.402, 11.437], [0.742, 9.08, 9.912], [3.754, 6.141, 13.936], [4.641, 0.2, 9.126], [9.848, 2.943, 7.633], [9.446, 10.3, 7.871], [3.958, 9.628, 12.224], [4.066, 5.213, 5.454], [0.751, 1.709, 10.985], [5.896, 3.523, 7.486], [5.955, 1.586, 5.561], [10.474, 4.151, 5.343], [6.244, 3.152, 5.94], [1.408, 8.662, 7.694], [2.59, 8.597, 5.453], [10.284, 9.016, 5.731], [8.441, 7.936, 7.23], [7.503, 3.691, 11.012], [8.57, 9.266, 10.214], [6.064, 0.06, 6.174], [7.864, 3.404, 5.754], [1.165, 8.214, 6.16], [2.559, 4.74, 5.006], [1.379, 4.453, 7.51], [10.099, 0.829, 10.276], [1.911, 0.814, 11.722], [1.242, 4.994, 5.958], [0.971, 6.608, 5.989], [2.757, 7.11, 9.258], [9.108, 2.348, 13.001], [9.866, 9.945, 9.484], [5.48, 9.686, 10.054], [7.311, 4.024, 9.43], [9.262, 3.897, 6.418], [3.867, 6.323, 8.247], [3.164, 9.949, 9.105], [5.434, 0.229, 7.674], [4.122, 8.143, 5.859], [1.296, 8.102, 13.39], [6.134, 4.733, 8.548], [9.126, 5.378, 7.06], [7.634, 10.082, 6.017], [3.843, 5.244, 7.053], [0.337, 1.81, 17.186], [5.58, 7.543, 21.177], [5.579, 10.266, 20.983], [9.831, 5.044, 15.275], [9.08, 7.542, 21.175], [7.332, 5.056, 22.938], [5.263, 1.861, 15.375], [7.45, 6.203, 19.186], [9.082, 10.266, 20.984], [0.329, 2.615, 22.988], [9.08, 3.763, 22.565], [9.043, 4.911, 18.803], [7.449, 2.112, 17.648], [3.829, 5.057, 22.938], [9.078, 2.292, 21.175], [8.649, 10.182, 15.327], [3.829, 7.865, 22.99], [7.33, 2.615, 22.994], [9.075, 9.8, 18.782], [0.327, 0.928, 19.203], [0.396, 5.654, 19.357], [9.081, 9.012, 22.567], [0.331, 7.864, 22.99], [0.331, 10.307, 22.941], [7.209, 8.87, 18.815], [2.242, 4.864, 18.919], [6.351, 5.524, 13.323], [1.306, 5.506, 14.865], [5.549, 6.223, 17.238], [6.702, 9.495, 12.212], [3.624, 8.882, 18.721], [0.329, 5.057, 22.938], [2.081, 3.762, 22.565], [7.206, 7.661, 16.971], [3.842, 6.242, 19.334], [7.718, 5.748, 15.395], [7.33, 10.305, 22.941], [3.704, 0.872, 19.405], [0.341, 8.839, 18.933], [9.082, 5.016, 20.981], [3.567, 2.901, 16.065], [2.081, 10.265, 20.983], [5.581, 5.017, 20.982], [5.581, 2.292, 21.178], [7.261, 0.867, 19.274], [5.581, 3.763, 22.565], [7.33, 6.428, 21.465], [5.483, 8.782, 17.027], [8.896, 8.777, 16.976], [1.761, 3.074, 18.135], [2.081, 2.291, 21.176], [0.277, 0.138, 15.673], [3.83, 2.616, 22.991], [3.83, 1.176, 21.466], [5.656, 4.981, 18.862], [7.331, 7.864, 22.992], [2.079, 5.016, 20.982], [2.08, 9.012, 22.566], [7.162, 3.677, 18.931], [5.266, 1.26, 17.509], [0.329, 6.427, 21.464], [5.581, 9.013, 22.567], [0.329, 1.176, 21.465], [2.08, 7.543, 21.174], [3.83, 10.306, 22.942], [9.314, 3.099, 17.85], [9.537, 5.732, 17.082], [1.918, 9.992, 18.98], [3.089, 0.454, 14.301], [7.329, 1.177, 21.467], [3.83, 6.428, 21.464], [5.489, 10.085, 18.745], [2.675, 5.681, 17.094], [2.664, 8.29, 15.876], [7.611, 6.895, 13.798], [7.815, 7.269, 11.97], [2.259, 4.215, 15.87], [9.608, 6.66, 13.949], [3.545, 2.146, 17.965], [8.774, 3.619, 14.065], [2.017, 10.085, 15.552], [3.892, 7.4, 17.367], [6.439, 3.328, 16.33], [2.294, 7.032, 14.454], [9.001, 0.74, 17.249], [4.654, 5.629, 12.278], [5.845, 2.917, 13.926], [7.472, 8.391, 14.976], [4.106, 3.709, 18.838], [6.993, 0.751, 15.752], [6.882, 4.233, 14.643], [2.246, 0.578, 17.211], [4.232, 1.723, 12.385]]}, "structure_after_r2SCAN": {"cell_angstrom": [10.5, 10.5, 28.0], "elements": "O Si Si O O O Si O O O O Si O Si Si O Si Si O O O Si Si O O O O O O O O O Si O O O Si Si O O O Si O O O O Si O Si O Si O O O O Si O O Si Si O O Si Si O O Si O Si O O O Hf O O Hf O O Hf O O O Hf Hf Hf O O Hf O O Hf O O Hf O O O Hf O O O O O O Hf Hf O O O O O O O O O O O Hf Hf O O O O O O Hf Hf O O Hf O O Hf Hf Hf O O O O Hf O Hf Hf Hf O O Ga O Ga O Ga O Ga Sn O Ga O Sn O O O O Ga O O", "tags": "110111100111101011111011101101111001010000000011000001100111110010010000122122112221122122111222111111122111211212221221112122122211222221111221111111111111111111111", "positions_angstrom": [[1.358, 2.53, 9.581], [2.115, 8.623, 9.1], [0.545, 3.571, 8.607], [0.088, 2.446, 12.142], [10.492, 4.611, 9.703], [8.11, 2.205, 11.469], [4.618, 2.488, 11.238], [4.433, 6.752, 5.02], [5.133, 9.379, 5.516], [8.929, 0.711, 13.484], [4.818, 5.399, 9.262], [9.597, 5.664, 10.53], [0.566, 2.851, 15.296], [8.955, 9.348, 6.657], [5.295, 8.732, 11.32], [5.259, 4.156, 5.076], [10.354, 7.467, 12.778], [8.099, 8.692, 11.616], [9.383, 8.822, 12.706], [4.612, 1.492, 9.91], [8.602, 4.727, 11.437], [8.358, 6.497, 7.91], [3.232, 0.207, 12.466], [5.948, 3.454, 11.24], [3.603, 3.757, 11.497], [4.256, 7.725, 7.457], [8.914, 6.592, 9.397], [0.075, 6.615, 11.413], [6.817, 6.023, 7.834], [5.067, 7.149, 11.29], [0.74, 9.015, 9.921], [3.801, 5.986, 13.72], [4.677, 0.028, 9.103], [9.848, 2.943, 7.633], [9.446, 10.3, 7.871], [3.897, 9.374, 11.864], [4.066, 5.213, 5.454], [0.818, 1.679, 10.902], [5.896, 3.523, 7.486], [5.955, 1.586, 5.561], [10.474, 4.151, 5.343], [6.244, 3.152, 5.94], [1.408, 8.662, 7.694], [2.59, 8.597, 5.453], [10.284, 9.016, 5.731], [8.441, 7.936, 7.23], [7.553, 3.598, 10.923], [8.602, 9.254, 10.191], [6.064, 0.06, 6.174], [7.864, 3.404, 5.754], [1.165, 8.214, 6.16], [2.559, 4.74, 5.006], [1.379, 4.453, 7.51], [10.171, 0.798, 10.203], [2.01, 0.78, 11.575], [1.242, 4.994, 5.958], [0.971, 6.608, 5.989], [2.741, 7.064, 9.246], [9.088, 2.121, 12.799], [9.896, 9.912, 9.456], [5.532, 9.381, 9.846], [7.354, 4.062, 9.385], [9.262, 3.897, 6.418], [3.867, 6.323, 8.247], [3.166, 9.882, 9.089], [5.434, 0.229, 7.674], [4.122, 8.143, 5.859], [1.268, 7.968, 13.382], [6.134, 4.733, 8.548], [9.126, 5.378, 7.06], [7.634, 10.082, 6.017], [3.843, 5.244, 7.053], [0.275, 1.312, 16.67], [5.542, 6.938, 20.649], [5.541, 9.661, 20.456], [9.871, 4.646, 14.869], [9.042, 6.937, 20.648], [7.294, 4.452, 22.41], [5.149, 1.433, 14.875], [7.44, 5.665, 18.438], [9.044, 9.661, 20.456], [0.291, 2.011, 22.46], [9.042, 3.159, 22.037], [9.035, 4.366, 18.305], [7.389, 1.62, 17.214], [3.791, 4.452, 22.411], [9.04, 1.687, 20.648], [8.576, 9.775, 14.899], [3.791, 7.26, 22.463], [7.291, 2.01, 22.466], [9.091, 9.262, 18.282], [0.254, 0.341, 18.687], [0.37, 5.116, 18.902], [9.043, 8.408, 22.039], [0.292, 7.26, 22.462], [0.293, 9.702, 22.413], [7.198, 8.356, 18.392], [2.184, 4.301, 18.396], [6.372, 5.294, 13.151], [1.316, 5.033, 14.249], [5.461, 5.694, 16.664], [6.65, 9.319, 12.074], [3.59, 8.316, 18.347], [0.291, 4.452, 22.411], [2.042, 3.158, 22.037], [7.162, 7.166, 16.65], [3.821, 5.641, 18.788], [7.759, 5.472, 15.238], [7.292, 9.701, 22.413], [3.67, 0.311, 18.89], [0.321, 8.26, 18.411], [9.044, 4.412, 20.453], [3.49, 2.435, 15.555], [2.043, 9.66, 20.456], [5.542, 4.412, 20.454], [5.542, 1.687, 20.65], [7.163, 0.339, 18.757], [5.542, 3.158, 22.038], [7.291, 5.823, 20.937], [5.412, 8.26, 16.64], [8.874, 8.268, 16.494], [1.674, 2.502, 17.684], [2.042, 1.686, 20.648], [0.208, -0.323, 15.21], [3.792, 2.011, 22.463], [3.792, 0.572, 20.939], [5.648, 4.287, 18.182], [7.292, 7.26, 22.464], [2.041, 4.412, 20.454], [2.042, 8.408, 22.038], [7.211, 3.109, 18.621], [5.141, 0.73, 16.942], [0.291, 5.822, 20.936], [5.543, 8.408, 22.039], [0.29, 0.572, 20.938], [2.041, 6.938, 20.646], [3.792, 9.702, 22.414], [9.237, 2.611, 17.253], [9.8, 5.185, 16.675], [1.883, 9.416, 18.462], [3.101, -0.022, 14.061], [7.291, 0.572, 20.939], [3.791, 5.823, 20.936], [5.429, 9.57, 18.257], [2.592, 5.144, 16.571], [2.554, 7.801, 15.666], [7.603, 6.625, 13.554], [7.858, 7.119, 11.745], [2.22, 3.737, 15.312], [9.59, 6.444, 13.791], [3.446, 1.573, 17.45], [8.657, 3.314, 13.871], [1.904, 9.519, 15.115], [3.859, 6.844, 16.991], [6.221, 3.07, 16.241], [2.227, 6.626, 14.229], [8.932, 0.237, 16.79], [4.691, 5.382, 12.118], [5.834, 2.794, 13.755], [7.304, 8.098, 14.612], [4.033, 3.129, 18.321], [6.966, 0.505, 15.28], [6.748, 4.055, 14.628], [2.176, 0.069, 16.739], [4.388, 1.375, 12.452]]}, "run_times": ["melt and quench of 2 cells with the learned potential PET-MAD, 64 runs (165 atoms): 4,170 to 7,216 s each on 4 vCPUs (AMD EPYC).", "r²SCAN relaxation, 128 runs (165 atoms): 129 to 1,462 s each on 16 vCPUs (AMD EPYC, Intel Xeon).", "HSE06 single point, 4 runs (165 atoms): 573 to 1,313 s each on 16 vCPUs (AMD EPYC, Intel Xeon)."]}